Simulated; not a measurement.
{"material": "amorphous Ba₂P₂O₇ on 4H-SiC", "family": "amorphous insulators on GaN and silicon carbide", "design": {"channel": "4H-SiC", "host": "P", "guest": "Ba", "share": 0.5, "nitrogen": 0}, "what": "one periodic stack of amorphous Ba₂P₂O₇ and 4H-SiC(0001), with two interfaces", "formula": "Ba18C120H24O75P18Si120", "method": "Quenched from the melt with the learned potential PET-MAD, and partly relaxed in r²SCAN with the channel's inner planes held. The barriers use this stack's line-up, HSE06 edges for the channel, and dielectric-dependent PBE0 edges for the vibrating glass. The channel is two mirrored halves, whose backs are capped with hydrogen and face each other across a gap.", "check_against_measurements": {"summary": "Barriers for holes were compared with 18 photoemission values from three groups, mostly of simple oxides on GaN. A change of insulator within one group's values was 0.63 eV off, against 1.03 eV for predicting no change, but among the metal oxides alone it was hardly better than predicting no change. Barriers for electrons failed the same check (1.6 eV off, no better than no change), and oxynitrides, the interface's own dipole and the other properties are unchecked.", "properties": {"barrier for holes": {"bar": "missed, with an error in a change of 0.63 eV, where 0.5 was allowed and predicting no change gives 1.03", "least_change_taken_as_resolved": "0.65 eV"}}, "failed": {"barrier for electrons": "an error in a change of 1.63 eV, against a bar of 0.50 and 1.60 for predicting no change"}}, "known_limit": "Against 12 measured cases on GaN and SiC, ten of this method's conduction edges were within about 0.8 eV, as often high as low. MgO's was about 3 eV too low, and that of an oxide of Al and Ti 1.5 eV too high. So a change in the barrier for electrons between insulators was no better than predicting none.", "caveats": ["By our own rule, a cell is partly crystallised if its cations' strongest Bragg peak is over half a perfect crystal's. Glassy ones have 0.15 to 0.4 of it, and some lie between.", "The hybrid's gaps of these glasses can miss those of real films by about 2 eV either way. Silica's is 9.9 eV against a measured 8.9 (Afanas'ev and Stesmans, 2000), and MgO's barriers on GaN are 2.3 eV for holes and 0.1 for electrons, against a measured 1.2 and 2.8 (Supardan and colleagues, 2019)."], "quench_ps": 14.1, "partly_crystallised": false, "strongest_bragg_peak_of_the_cations": 0.243, "barriers_ev": {"electrons": 1.478, "holes": 3.199}, "r2scan_gap_at_one_k_point_ev": 1.917, "largest_force_left_ev_angstrom": 0.124, "structure_from_learned_potential": {"lattice_angstrom": [[9.228, 5.328, 0.0], [-9.228, 5.328, 0.0], [0.0, 0.0, 49.505]], "sites_fractional": [["Si", 0.0001, 0.5003, 0.5521], ["Si", 0.1646, 0.8375, 0.5563], ["Si", 0.9931, 0.9945, 0.554], ["Si", 0.1667, 0.3371, 0.5523], ["Si", 0.3339, 0.6679, 0.5564], ["Si", 0.3419, 0.1692, 0.5523], ["Si", 0.498, 0.4988, 0.5559], ["Si", 0.6692, 0.8361, 0.5532], ["Si", 0.5034, 0.0041, 0.5529], ["Si", 0.6681, 0.3353, 0.5506], ["Si", 0.8346, 0.6634, 0.554], ["Si", 0.8381, 0.1728, 0.5513], ["C", 0.1668, 0.6706, 0.5426], ["C", 0.3341, 0.9991, 0.5411], ["C", 0.1677, 0.1656, 0.5434], ["C", 0.3334, 0.5017, 0.5414], ["C", 0.5014, 0.8358, 0.542], ["C", 0.5018, 0.336, 0.5397], ["C", 0.6663, 0.6671, 0.5419], ["C", 0.8342, 0.0032, 0.5403], ["C", 0.6688, 0.1676, 0.5398], ["C", 0.8344, 0.498, 0.5396], ["C", 0.0005, 0.8346, 0.5411], ["C", 0.0028, 0.3362, 0.5388], ["Si", 0.1668, 0.668, 0.5036], ["Si", 0.3329, 0.999, 0.5028], ["Si", 0.1669, 0.1662, 0.5032], ["Si", 0.3335, 0.5008, 0.5033], ["Si", 0.4999, 0.8334, 0.5032], ["Si", 0.5002, 0.3344, 0.5022], ["Si", 0.6661, 0.6664, 0.5035], ["Si", 0.8333, 1.0, 0.5023], ["Si", 0.6669, 0.1664, 0.5019], ["Si", 0.8336, 0.4999, 0.5021], ["Si", 0.0003, 0.8335, 0.5031], ["Si", 0.0007, 0.3343, 0.5016], ["C", 0.1667, 0.5, 0.4901], ["C", 0.3333, 0.8333, 0.4901], ["C", 0.1667, 1.0, 0.4901], ["C", 0.3333, 0.3333, 0.4901], ["C", 0.5, 0.6667, 0.4901], ["C", 0.5, 0.1667, 0.4901], ["C", 0.6667, 0.5, 0.4901], ["C", 0.8333, 0.8333, 0.4901], ["C", 0.6667, 1.0, 0.4901], ["C", 0.8333, 0.3333, 0.4901], ["C", 0.0, 0.6667, 0.4901], ["C", 0.0, 0.1667, 0.4901], ["Si", 0.1667, 0.5, 0.4518], ["Si", 0.3333, 0.8333, 0.4518], ["Si", 0.1667, 1.0, 0.4518], ["Si", 0.3333, 0.3333, 0.4518], ["Si", 0.5, 0.6667, 0.4518], ["Si", 0.5, 0.1667, 0.4518], ["Si", 0.6667, 0.5, 0.4518], ["Si", 0.8333, 0.8333, 0.4518], ["Si", 0.6667, 1.0, 0.4518], ["Si", 0.8333, 0.3333, 0.4518], ["Si", 0.0, 0.6667, 0.4518], ["Si", 0.0, 0.1667, 0.4518], ["C", 0.1667, 0.6667, 0.4391], ["C", 0.3333, 0.0, 0.4391], ["C", 0.1667, 0.1667, 0.4391], ["C", 0.3333, 0.5, 0.4391], ["C", 0.5, 0.8333, 0.4391], ["C", 0.5, 0.3333, 0.4391], ["C", 0.6667, 0.6667, 0.4391], ["C", 0.8333, 0.0, 0.4391], ["C", 0.6667, 0.1667, 0.4391], ["C", 0.8333, 0.5, 0.4391], ["C", 0.0, 0.8333, 0.4391], ["C", 0.0, 0.3333, 0.4391], ["Si", 0.1667, 0.6667, 0.401], ["Si", 0.3333, 0.0, 0.401], ["Si", 0.1667, 0.1667, 0.401], ["Si", 0.3333, 0.5, 0.401], ["Si", 0.5, 0.8333, 0.401], ["Si", 0.5, 0.3333, 0.401], ["Si", 0.6667, 0.6667, 0.401], ["Si", 0.8333, 0.0, 0.401], ["Si", 0.6667, 0.1667, 0.401], ["Si", 0.8333, 0.5, 0.401], ["Si", 0.0, 0.8333, 0.401], ["Si", 0.0, 0.3333, 0.401], ["C", 1.0, 0.5, 0.3884], ["C", 0.1667, 0.8333, 0.3884], ["C", 0.0, 0.0, 0.3884], ["C", 0.1667, 0.3333, 0.3884], ["C", 0.3333, 0.6667, 0.3884], ["C", 0.3333, 0.1667, 0.3884], ["C", 0.5, 0.5, 0.3884], ["C", 0.6667, 0.8333, 0.3884], ["C", 0.5, 1.0, 0.3884], ["C", 0.6667, 0.3333, 0.3884], ["C", 0.8333, 0.6667, 0.3884], ["C", 0.8333, 0.1667, 0.3884], ["Si", 1.0, 0.5, 0.3501], ["Si", 0.1667, 0.8333, 0.3501], ["Si", 0.0, 0.0, 0.3501], ["Si", 0.1667, 0.3333, 0.3501], ["Si", 0.3333, 0.6667, 0.3501], ["Si", 0.3333, 0.1667, 0.3501], ["Si", 0.5, 0.5, 0.3501], ["Si", 0.6667, 0.8333, 0.3501], ["Si", 0.5, 1.0, 0.3501], ["Si", 0.6667, 0.3333, 0.3501], ["Si", 0.8333, 0.6667, 0.3501], ["Si", 0.8333, 0.1667, 0.3501], ["C", 0.1667, 0.6667, 0.3374], ["C", 0.3333, 0.0, 0.3374], ["C", 0.1667, 0.1667, 0.3374], ["C", 0.3333, 0.5, 0.3374], ["C", 0.5, 0.8333, 0.3374], ["C", 0.5, 0.3333, 0.3374], ["C", 0.6667, 0.6667, 0.3374], ["C", 0.8333, 0.0, 0.3374], ["C", 0.6667, 0.1667, 0.3374], ["C", 0.8333, 0.5, 0.3374], ["C", 0.0, 0.8333, 0.3374], ["C", 0.0, 0.3333, 0.3374], ["H", 0.1667, 0.6667, 0.3158], ["H", 0.3333, 0.0, 0.3158], ["H", 0.1667, 0.1667, 0.3158], ["H", 0.3333, 0.5, 0.3158], ["H", 0.5, 0.8333, 0.3158], ["H", 0.5, 0.3333, 0.3158], ["H", 0.6667, 0.6667, 0.3158], ["H", 0.8333, 0.0, 0.3158], ["H", 0.6667, 0.1667, 0.3158], ["H", 0.8333, 0.5, 0.3158], ["H", 0.0, 0.8333, 0.3158], ["H", 0.0, 0.3333, 0.3158], ["Si", 0.9953, 0.5024, 0.0014], ["Si", 0.1628, 0.8306, 0.9978], ["Si", 0.0023, 0.0042, 0.9983], ["Si", 0.1687, 0.3363, 0.9973], ["Si", 0.3327, 0.6669, 0.9971], ["Si", 0.3291, 0.1681, 0.9988], ["Si", 0.5022, 0.5098, 0.9978], ["Si", 0.6685, 0.8427, 0.9984], ["Si", 0.4931, 0.0001, 0.9991], ["Si", 0.6645, 0.3397, 0.0012], ["Si", 0.8325, 0.6702, 0.0013], ["Si", 0.8324, 0.1678, 0.0079], ["C", 0.1646, 0.6652, 0.0119], ["C", 0.3294, 0.9997, 0.0121], ["C", 0.1648, 0.17, 0.0125], ["C", 0.3331, 0.5023, 0.0117], ["C", 0.4983, 0.8364, 0.0116], ["C", 0.4989, 0.3376, 0.012], ["C", 0.6684, 0.6744, 0.0122], ["C", 0.8352, 0.0034, 0.0134], ["C", 0.6637, 0.169, 0.0117], ["C", 0.831, 0.5023, 0.0142], ["C", 0.9993, 0.8355, 0.0122], ["C", 0.9994, 0.3367, 0.0122], ["Si", 0.1669, 0.6669, 0.0502], ["Si", 0.3318, 0.9991, 0.0502], ["Si", 0.1669, 0.1675, 0.0501], ["Si", 0.3336, 0.5002, 0.0498], ["Si", 0.4987, 0.833, 0.05], ["Si", 0.4992, 0.3346, 0.0503], ["Si", 0.6664, 0.668, 0.0504], ["Si", 0.834, 0.9995, 0.0516], ["Si", 0.6649, 0.1665, 0.0515], ["Si", 0.833, 0.5011, 0.0517], ["Si", 0.0006, 0.8343, 0.0503], ["Si", 0.0017, 0.3347, 0.0514], ["C", 0.1667, 0.5, 0.0635], ["C", 0.3333, 0.8333, 0.0635], ["C", 0.1667, 1.0, 0.0635], ["C", 0.3333, 0.3333, 0.0635], ["C", 0.5, 0.6667, 0.0635], ["C", 0.5, 0.1667, 0.0635], ["C", 0.6667, 0.5, 0.0635], ["C", 0.8333, 0.8333, 0.0635], ["C", 0.6667, 1.0, 0.0635], ["C", 0.8333, 0.3333, 0.0635], ["C", 0.0, 0.6667, 0.0635], ["C", 0.0, 0.1667, 0.0635], ["Si", 0.1667, 0.5, 0.1017], ["Si", 0.3333, 0.8333, 0.1017], ["Si", 0.1667, 1.0, 0.1017], ["Si", 0.3333, 0.3333, 0.1017], ["Si", 0.5, 0.6667, 0.1017], ["Si", 0.5, 0.1667, 0.1017], ["Si", 0.6667, 0.5, 0.1017], ["Si", 0.8333, 0.8333, 0.1017], ["Si", 0.6667, 1.0, 0.1017], ["Si", 0.8333, 0.3333, 0.1017], ["Si", 0.0, 0.6667, 0.1017], ["Si", 0.0, 0.1667, 0.1017], ["C", 0.1667, 0.6667, 0.1145], ["C", 0.3333, 0.0, 0.1145], ["C", 0.1667, 0.1667, 0.1145], ["C", 0.3333, 0.5, 0.1145], ["C", 0.5, 0.8333, 0.1145], ["C", 0.5, 0.3333, 0.1145], ["C", 0.6667, 0.6667, 0.1145], ["C", 0.8333, 0.0, 0.1145], ["C", 0.6667, 0.1667, 0.1145], ["C", 0.8333, 0.5, 0.1145], ["C", 0.0, 0.8333, 0.1145], ["C", 0.0, 0.3333, 0.1145], ["Si", 0.1667, 0.6667, 0.1526], ["Si", 0.3333, 0.0, 0.1526], ["Si", 0.1667, 0.1667, 0.1526], ["Si", 0.3333, 0.5, 0.1526], ["Si", 0.5, 0.8333, 0.1526], ["Si", 0.5, 0.3333, 0.1526], ["Si", 0.6667, 0.6667, 0.1526], ["Si", 0.8333, 0.0, 0.1526], ["Si", 0.6667, 0.1667, 0.1526], ["Si", 0.8333, 0.5, 0.1526], ["Si", 0.0, 0.8333, 0.1526], ["Si", 0.0, 0.3333, 0.1526], ["C", 1.0, 0.5, 0.1652], ["C", 0.1667, 0.8333, 0.1652], ["C", 0.0, 0.0, 0.1652], ["C", 0.1667, 0.3333, 0.1652], ["C", 0.3333, 0.6667, 0.1652], ["C", 0.3333, 0.1667, 0.1652], ["C", 0.5, 0.5, 0.1652], ["C", 0.6667, 0.8333, 0.1652], ["C", 0.5, 1.0, 0.1652], ["C", 0.6667, 0.3333, 0.1652], ["C", 0.8333, 0.6667, 0.1652], ["C", 0.8333, 0.1667, 0.1652], ["Si", 1.0, 0.5, 0.2034], ["Si", 0.1667, 0.8333, 0.2034], ["Si", 0.0, 0.0, 0.2034], ["Si", 0.1667, 0.3333, 0.2034], ["Si", 0.3333, 0.6667, 0.2034], ["Si", 0.3333, 0.1667, 0.2034], ["Si", 0.5, 0.5, 0.2034], ["Si", 0.6667, 0.8333, 0.2034], ["Si", 0.5, 1.0, 0.2034], ["Si", 0.6667, 0.3333, 0.2034], ["Si", 0.8333, 0.6667, 0.2034], ["Si", 0.8333, 0.1667, 0.2034], ["C", 0.1667, 0.6667, 0.2162], ["C", 0.3333, 0.0, 0.2162], ["C", 0.1667, 0.1667, 0.2162], ["C", 0.3333, 0.5, 0.2162], ["C", 0.5, 0.8333, 0.2162], ["C", 0.5, 0.3333, 0.2162], ["C", 0.6667, 0.6667, 0.2162], ["C", 0.8333, 0.0, 0.2162], ["C", 0.6667, 0.1667, 0.2162], ["C", 0.8333, 0.5, 0.2162], ["C", 0.0, 0.8333, 0.2162], ["C", 0.0, 0.3333, 0.2162], ["H", 0.1667, 0.6667, 0.2378], ["H", 0.3333, 0.0, 0.2378], ["H", 0.1667, 0.1667, 0.2378], ["H", 0.3333, 0.5, 0.2378], ["H", 0.5, 0.8333, 0.2378], ["H", 0.5, 0.3333, 0.2378], ["H", 0.6667, 0.6667, 0.2378], ["H", 0.8333, 0.0, 0.2378], ["H", 0.6667, 0.1667, 0.2378], ["H", 0.8333, 0.5, 0.2378], ["H", 0.0, 0.8333, 0.2378], ["H", 0.0, 0.3333, 0.2378], ["O", 0.8472, 0.6431, 0.5848], ["O", 0.4998, 0.0278, 0.9662], ["Ba", 0.5556, 0.8173, 0.7277], ["P", 0.1519, 0.8736, 0.8633], ["Ba", 0.4834, 0.7965, 0.6301], ["O", 0.0528, 0.7663, 0.6358], ["P", 0.6366, 0.3098, 0.813], ["O", 0.7509, 0.4098, 0.8324], ["P", 0.6508, 0.6736, 0.7847], ["Ba", 0.3779, 0.3485, 0.9315], ["Ba", 0.8017, 0.6464, 0.8675], ["P", 0.9966, 0.3347, 0.5985], ["O", 0.2902, 0.6531, 0.8302], ["O", 0.1881, 0.1007, 0.704], ["O", 0.0878, 0.4129, 0.7292], ["O", 0.6352, 0.7954, 0.6782], ["O", 0.1365, 0.822, 0.778], ["Ba", 0.9792, 0.9623, 0.7941], ["O", 0.5061, 0.5514, 0.6546], ["O", 0.6275, 0.935, 0.8508], ["O", 0.1508, 0.813, 0.9658], ["O", 0.1525, 0.3389, 0.9653], ["O", 0.7569, 0.6441, 0.6759], ["O", 0.8826, 0.9774, 0.8425], ["P", 0.7723, 0.9677, 0.8641], ["O", 0.2392, 0.0366, 0.8653], ["O", 0.8329, 0.0281, 0.6256], ["O", 0.1359, 0.2065, 0.9085], ["O", 0.8611, 0.2018, 0.5847], ["O", 0.223, 0.9144, 0.7297], ["O", 0.3792, 0.8953, 0.9225], ["O", 0.6878, 0.362, 0.967], ["O", 0.7975, 0.7834, 0.6229], ["O", 0.5447, 0.5689, 0.706], ["Ba", 0.117, 0.2441, 0.8623], ["O", 0.5477, 0.1542, 0.821], ["O", 0.5318, 0.214, 0.6274], ["Ba", 0.4911, 0.8891, 0.8065], ["O", 0.481, 0.4736, 0.5875], ["O", 0.8337, 0.3293, 0.7428], ["O", 0.8299, 0.6381, 0.9673], ["O", 0.8351, 0.1168, 0.8782], ["O", 0.3192, 0.6302, 0.8821], ["O", 0.8317, 0.5055, 0.9253], ["Ba", 0.804, 0.5916, 0.7263], ["O", 0.5197, 0.0423, 0.5869], ["P", 0.4991, 0.0384, 0.9346], ["P", 0.6724, 0.2475, 0.7555], ["O", 0.9926, 0.0019, 0.9663], ["O", 0.3351, 0.672, 0.9649], ["P", 0.9721, 0.3134, 0.7528], ["O", 0.9953, 0.47, 0.5856], ["O", 0.5327, 0.3693, 0.8043], ["O", 0.5579, 0.5879, 0.7608], ["O", 0.6803, 0.8297, 0.7832], ["O", 0.0965, 0.6483, 0.7418], ["O", 0.7429, 0.8443, 0.8844], ["Ba", 0.1536, 0.9851, 0.9297], ["O", 0.3794, 0.1721, 0.5857], ["O", 0.0611, 0.7967, 0.8884], ["P", 0.1186, 0.5655, 0.7155], ["O", 0.0287, 0.3922, 0.7788], ["P", 0.8231, 0.9134, 0.607], ["Ba", 0.3226, 0.3237, 0.6264], ["O", 0.719, 0.3233, 0.7852], ["P", 0.1294, 0.002, 0.7283], ["Ba", 0.922, 0.1551, 0.9363], ["P", 0.2399, 0.6528, 0.8591], ["Ba", 0.1576, 0.6401, 0.9276], ["P", 0.6077, 0.6374, 0.6779], ["O", 0.2746, 0.8245, 0.8614], ["O", 0.1751, 0.0311, 0.6274], ["Ba", 0.0149, 0.5777, 0.8089], ["O", 0.5935, 0.3114, 0.7411], ["O", 0.6871, 0.8626, 0.5866], ["Ba", 0.958, 0.929, 0.6656], ["O", 0.6876, 0.8764, 0.967], ["O", 0.9967, 0.5406, 0.6975], ["O", 0.5573, 0.6098, 0.8124], ["O", 0.3251, 0.1686, 0.9669], ["O", 0.3421, 0.6736, 0.5882], ["O", 0.1333, 0.3311, 0.5859], ["O", 0.7916, 0.6701, 0.7872], ["P", 0.467, 0.4458, 0.8242], ["O", 0.054, 0.8144, 0.8381], ["O", 0.1662, 0.863, 0.5888], ["P", 0.2104, 0.8081, 0.7533], ["P", 0.5204, 0.1813, 0.5983], ["O", 0.5172, 0.4486, 0.8525], ["Ba", 0.8092, 0.5375, 0.629], ["P", 0.8227, 0.4997, 0.9552], ["O", 0.972, 0.8825, 0.7251], ["P", 0.1813, 0.8922, 0.6219], ["O", 0.957, 0.4885, 0.9672], ["O", 0.1681, 0.0868, 0.7546], ["O", 0.9588, 0.9775, 0.5869], ["O", 0.4763, 0.1595, 0.9236], ["O", 0.353, 0.8153, 0.7575], ["O", 0.6434, 0.0592, 0.9242], ["Ba", 0.3527, 0.3522, 0.7368], ["O", 0.6546, 0.3136, 0.5842], ["O", 0.273, 0.6422, 0.7071], ["O", 0.6115, 0.0889, 0.7572], ["O", 0.5172, 0.5303, 0.9658], ["Ba", 0.5595, 0.1134, 0.8747], ["O", 0.3242, 0.9045, 0.6292], ["O", 0.0049, 0.3421, 0.6279], ["Ba", 0.5464, 0.756, 0.9285], ["O", 0.9389, 0.1617, 0.7506], ["O", 0.0756, 0.5541, 0.8609], ["O", 0.3105, 0.3738, 0.8178]]}, "structure_after_r2scan": {"lattice_angstrom": [[9.228, 5.328, 0.0], [-9.228, 5.328, 0.0], [0.0, 0.0, 49.505]], "sites_fractional": [["Si", 0.9997, 0.4992, 0.5521], ["Si", 0.1647, 0.8347, 0.5561], ["Si", 0.9931, 0.9927, 0.5541], ["Si", 0.1663, 0.3359, 0.5523], ["Si", 0.3338, 0.6659, 0.5564], ["Si", 0.3404, 0.1674, 0.5523], ["Si", 0.4976, 0.4973, 0.5563], ["Si", 0.6694, 0.8353, 0.5536], ["Si", 0.5025, 0.0023, 0.5527], ["Si", 0.6671, 0.3335, 0.5507], ["Si", 0.8349, 0.6629, 0.5539], ["Si", 0.8375, 0.1711, 0.5515], ["C", 0.1667, 0.6688, 0.5426], ["C", 0.3333, 0.9977, 0.5411], ["C", 0.1669, 0.1645, 0.5435], ["C", 0.3334, 0.5002, 0.5414], ["C", 0.5014, 0.8345, 0.5423], ["C", 0.5011, 0.3347, 0.5399], ["C", 0.6661, 0.6664, 0.5422], ["C", 0.8342, 0.0021, 0.5405], ["C", 0.6686, 0.1663, 0.5399], ["C", 0.8336, 0.4968, 0.5398], ["C", 0.0011, 0.8336, 0.5411], ["C", 0.0022, 0.3349, 0.5389], ["Si", 0.1667, 0.6674, 0.5036], ["Si", 0.3328, 0.9988, 0.5028], ["Si", 0.1668, 0.1659, 0.5032], ["Si", 0.3335, 0.5005, 0.5033], ["Si", 0.5, 0.8332, 0.5033], ["Si", 0.5002, 0.3342, 0.5024], ["Si", 0.666, 0.6663, 0.5036], ["Si", 0.8333, 0.9998, 0.5025], ["Si", 0.667, 0.1662, 0.502], ["Si", 0.8334, 0.4995, 0.5022], ["Si", 0.0004, 0.8333, 0.5031], ["Si", 0.0006, 0.3341, 0.5017], ["C", 0.1667, 0.5, 0.4901], ["C", 0.3333, 0.8333, 0.4901], ["C", 0.1667, 1.0, 0.4901], ["C", 0.3333, 0.3333, 0.4901], ["C", 0.5, 0.6667, 0.4901], ["C", 0.5, 0.1667, 0.4901], ["C", 0.6667, 0.5, 0.4901], ["C", 0.8333, 0.8333, 0.4901], ["C", 0.6667, 1.0, 0.4901], ["C", 0.8333, 0.3333, 0.4901], ["C", 0.0, 0.6667, 0.4901], ["C", 0.0, 0.1667, 0.4901], ["Si", 0.1667, 0.5, 0.4518], ["Si", 0.3333, 0.8333, 0.4518], ["Si", 0.1667, 1.0, 0.4518], ["Si", 0.3333, 0.3333, 0.4518], ["Si", 0.5, 0.6667, 0.4518], ["Si", 0.5, 0.1667, 0.4518], ["Si", 0.6667, 0.5, 0.4518], ["Si", 0.8333, 0.8333, 0.4518], ["Si", 0.6667, 1.0, 0.4518], ["Si", 0.8333, 0.3333, 0.4518], ["Si", 0.0, 0.6667, 0.4518], ["Si", 0.0, 0.1667, 0.4518], ["C", 0.1667, 0.6667, 0.4391], ["C", 0.3333, 0.0, 0.4391], ["C", 0.1667, 0.1667, 0.4391], ["C", 0.3333, 0.5, 0.4391], ["C", 0.5, 0.8333, 0.4391], ["C", 0.5, 0.3333, 0.4391], ["C", 0.6667, 0.6667, 0.4391], ["C", 0.8333, 0.0, 0.4391], ["C", 0.6667, 0.1667, 0.4391], ["C", 0.8333, 0.5, 0.4391], ["C", 0.0, 0.8333, 0.4391], ["C", 0.0, 0.3333, 0.4391], ["Si", 0.1667, 0.6667, 0.401], ["Si", 0.3333, 0.0, 0.401], ["Si", 0.1667, 0.1667, 0.401], ["Si", 0.3333, 0.5, 0.401], ["Si", 0.5, 0.8333, 0.401], ["Si", 0.5, 0.3333, 0.401], ["Si", 0.6667, 0.6667, 0.401], ["Si", 0.8333, 0.0, 0.401], ["Si", 0.6667, 0.1667, 0.401], ["Si", 0.8333, 0.5, 0.401], ["Si", 0.0, 0.8333, 0.401], ["Si", 0.0, 0.3333, 0.401], ["C", 1.0, 0.5, 0.3884], ["C", 0.1667, 0.8333, 0.3884], ["C", 0.0, 0.0, 0.3884], ["C", 0.1667, 0.3333, 0.3884], ["C", 0.3333, 0.6667, 0.3884], ["C", 0.3333, 0.1667, 0.3884], ["C", 0.5, 0.5, 0.3884], ["C", 0.6667, 0.8333, 0.3884], ["C", 0.5, 1.0, 0.3884], ["C", 0.6667, 0.3333, 0.3884], ["C", 0.8333, 0.6667, 0.3884], ["C", 0.8333, 0.1667, 0.3884], ["Si", 1.0, 0.5, 0.3501], ["Si", 0.1667, 0.8333, 0.3501], ["Si", 0.0, 0.0, 0.3501], ["Si", 0.1667, 0.3333, 0.3501], ["Si", 0.3333, 0.6667, 0.3501], ["Si", 0.3333, 0.1667, 0.3501], ["Si", 0.5, 0.5, 0.3501], ["Si", 0.6667, 0.8333, 0.3501], ["Si", 0.5, 1.0, 0.3501], ["Si", 0.6667, 0.3333, 0.3501], ["Si", 0.8333, 0.6667, 0.3501], ["Si", 0.8333, 0.1667, 0.3501], ["C", 0.1667, 0.6667, 0.3374], ["C", 0.3333, 0.0, 0.3374], ["C", 0.1667, 0.1667, 0.3374], ["C", 0.3333, 0.5, 0.3374], ["C", 0.5, 0.8333, 0.3374], ["C", 0.5, 0.3333, 0.3374], ["C", 0.6667, 0.6667, 0.3374], ["C", 0.8333, 0.0, 0.3374], ["C", 0.6667, 0.1667, 0.3374], ["C", 0.8333, 0.5, 0.3374], ["C", 0.0, 0.8333, 0.3374], ["C", 0.0, 0.3333, 0.3374], ["H", 0.1667, 0.6667, 0.3158], ["H", 0.3333, 0.0, 0.3158], ["H", 0.1667, 0.1667, 0.3158], ["H", 0.3333, 0.5, 0.3158], ["H", 0.5, 0.8333, 0.3158], ["H", 0.5, 0.3333, 0.3158], ["H", 0.6667, 0.6667, 0.3158], ["H", 0.8333, 0.0, 0.3158], ["H", 0.6667, 0.1667, 0.3158], ["H", 0.8333, 0.5, 0.3158], ["H", 0.0, 0.8333, 0.3158], ["H", 0.0, 0.3333, 0.3158], ["Si", 0.995, 0.5009, 0.0019], ["Si", 0.1635, 0.8289, 0.9985], ["Si", 0.0028, 0.002, 0.9987], ["Si", 0.1681, 0.335, 0.9975], ["Si", 0.3337, 0.6656, 0.9979], ["Si", 0.329, 0.1667, 0.999], ["Si", 0.5015, 0.5072, 0.9981], ["Si", 0.6684, 0.8411, 0.9989], ["Si", 0.4934, 0.9986, 0.9995], ["Si", 0.664, 0.338, 0.0015], ["Si", 0.8323, 0.669, 0.0016], ["Si", 0.8323, 0.1662, 0.0078], ["C", 0.165, 0.6637, 0.0122], ["C", 0.33, 0.9989, 0.0122], ["C", 0.1651, 0.1689, 0.0125], ["C", 0.333, 0.5005, 0.0119], ["C", 0.4987, 0.8356, 0.0119], ["C", 0.4985, 0.3358, 0.012], ["C", 0.6678, 0.6724, 0.0122], ["C", 0.8356, 0.0021, 0.0135], ["C", 0.6636, 0.1677, 0.0118], ["C", 0.8307, 0.5011, 0.0143], ["C", 0.9996, 0.8339, 0.0123], ["C", 0.9991, 0.3354, 0.0123], ["Si", 0.1668, 0.6664, 0.0504], ["Si", 0.3317, 0.9988, 0.0502], ["Si", 0.167, 0.1673, 0.0501], ["Si", 0.3335, 0.4996, 0.0499], ["Si", 0.4987, 0.8328, 0.0501], ["Si", 0.4991, 0.3343, 0.0503], ["Si", 0.6662, 0.6677, 0.0504], ["Si", 0.8342, 0.9996, 0.0516], ["Si", 0.665, 0.1663, 0.0516], ["Si", 0.8328, 0.5009, 0.0517], ["Si", 0.0005, 0.8339, 0.0504], ["Si", 0.0014, 0.3342, 0.0515], ["C", 0.1667, 0.5, 0.0635], ["C", 0.3333, 0.8333, 0.0635], ["C", 0.1667, 1.0, 0.0635], ["C", 0.3333, 0.3333, 0.0635], ["C", 0.5, 0.6667, 0.0635], ["C", 0.5, 0.1667, 0.0635], ["C", 0.6667, 0.5, 0.0635], ["C", 0.8333, 0.8333, 0.0635], ["C", 0.6667, 1.0, 0.0635], ["C", 0.8333, 0.3333, 0.0635], ["C", 0.0, 0.6667, 0.0635], ["C", 0.0, 0.1667, 0.0635], ["Si", 0.1667, 0.5, 0.1017], ["Si", 0.3333, 0.8333, 0.1017], ["Si", 0.1667, 1.0, 0.1017], ["Si", 0.3333, 0.3333, 0.1017], ["Si", 0.5, 0.6667, 0.1017], ["Si", 0.5, 0.1667, 0.1017], ["Si", 0.6667, 0.5, 0.1017], ["Si", 0.8333, 0.8333, 0.1017], ["Si", 0.6667, 1.0, 0.1017], ["Si", 0.8333, 0.3333, 0.1017], ["Si", 0.0, 0.6667, 0.1017], ["Si", 0.0, 0.1667, 0.1017], ["C", 0.1667, 0.6667, 0.1145], ["C", 0.3333, 0.0, 0.1145], ["C", 0.1667, 0.1667, 0.1145], ["C", 0.3333, 0.5, 0.1145], ["C", 0.5, 0.8333, 0.1145], ["C", 0.5, 0.3333, 0.1145], ["C", 0.6667, 0.6667, 0.1145], ["C", 0.8333, 0.0, 0.1145], ["C", 0.6667, 0.1667, 0.1145], ["C", 0.8333, 0.5, 0.1145], ["C", 0.0, 0.8333, 0.1145], ["C", 0.0, 0.3333, 0.1145], ["Si", 0.1667, 0.6667, 0.1526], ["Si", 0.3333, 0.0, 0.1526], ["Si", 0.1667, 0.1667, 0.1526], ["Si", 0.3333, 0.5, 0.1526], ["Si", 0.5, 0.8333, 0.1526], ["Si", 0.5, 0.3333, 0.1526], ["Si", 0.6667, 0.6667, 0.1526], ["Si", 0.8333, 0.0, 0.1526], ["Si", 0.6667, 0.1667, 0.1526], ["Si", 0.8333, 0.5, 0.1526], ["Si", 0.0, 0.8333, 0.1526], ["Si", 0.0, 0.3333, 0.1526], ["C", 1.0, 0.5, 0.1652], ["C", 0.1667, 0.8333, 0.1652], ["C", 0.0, 0.0, 0.1652], ["C", 0.1667, 0.3333, 0.1652], ["C", 0.3333, 0.6667, 0.1652], ["C", 0.3333, 0.1667, 0.1652], ["C", 0.5, 0.5, 0.1652], ["C", 0.6667, 0.8333, 0.1652], ["C", 0.5, 1.0, 0.1652], ["C", 0.6667, 0.3333, 0.1652], ["C", 0.8333, 0.6667, 0.1652], ["C", 0.8333, 0.1667, 0.1652], ["Si", 1.0, 0.5, 0.2034], ["Si", 0.1667, 0.8333, 0.2034], ["Si", 0.0, 0.0, 0.2034], ["Si", 0.1667, 0.3333, 0.2034], ["Si", 0.3333, 0.6667, 0.2034], ["Si", 0.3333, 0.1667, 0.2034], ["Si", 0.5, 0.5, 0.2034], ["Si", 0.6667, 0.8333, 0.2034], ["Si", 0.5, 1.0, 0.2034], ["Si", 0.6667, 0.3333, 0.2034], ["Si", 0.8333, 0.6667, 0.2034], ["Si", 0.8333, 0.1667, 0.2034], ["C", 0.1667, 0.6667, 0.2162], ["C", 0.3333, 0.0, 0.2162], ["C", 0.1667, 0.1667, 0.2162], ["C", 0.3333, 0.5, 0.2162], ["C", 0.5, 0.8333, 0.2162], ["C", 0.5, 0.3333, 0.2162], ["C", 0.6667, 0.6667, 0.2162], ["C", 0.8333, 0.0, 0.2162], ["C", 0.6667, 0.1667, 0.2162], ["C", 0.8333, 0.5, 0.2162], ["C", 0.0, 0.8333, 0.2162], ["C", 0.0, 0.3333, 0.2162], ["H", 0.1667, 0.6667, 0.2378], ["H", 0.3333, 0.0, 0.2378], ["H", 0.1667, 0.1667, 0.2378], ["H", 0.3333, 0.5, 0.2378], ["H", 0.5, 0.8333, 0.2378], ["H", 0.5, 0.3333, 0.2378], ["H", 0.6667, 0.6667, 0.2378], ["H", 0.8333, 0.0, 0.2378], ["H", 0.6667, 0.1667, 0.2378], ["H", 0.8333, 0.5, 0.2378], ["H", 0.0, 0.8333, 0.2378], ["H", 0.0, 0.3333, 0.2378], ["O", 0.8506, 0.6462, 0.5847], ["O", 0.4992, 0.0235, 0.9664], ["Ba", 0.5545, 0.7657, 0.731], ["P", 0.151, 0.839, 0.8633], ["Ba", 0.4838, 0.7726, 0.6293], ["O", 0.0494, 0.749, 0.6352], ["P", 0.6228, 0.2466, 0.8146], ["O", 0.7348, 0.3376, 0.8353], ["P", 0.6494, 0.6126, 0.7856], ["Ba", 0.3769, 0.3413, 0.9315], ["Ba", 0.8064, 0.6004, 0.8731], ["P", 0.9966, 0.333, 0.5985], ["O", 0.2695, 0.5956, 0.8337], ["O", 0.1782, 0.0277, 0.7068], ["O", 0.0787, 0.3456, 0.7341], ["O", 0.6328, 0.7574, 0.6811], ["O", 0.133, 0.7603, 0.7822], ["Ba", 0.9767, 0.9024, 0.7956], ["O", 0.5128, 0.523, 0.6544], ["O", 0.6126, 0.8741, 0.8557], ["O", 0.1529, 0.8078, 0.9665], ["O", 0.1514, 0.3377, 0.9654], ["O", 0.7619, 0.6148, 0.6763], ["O", 0.8666, 0.9227, 0.8432], ["P", 0.7659, 0.9173, 0.8664], ["O", 0.2397, 0.0023, 0.8624], ["O", 0.8425, 0.0238, 0.6269], ["O", 0.1364, 0.1848, 0.9086], ["O", 0.8611, 0.1992, 0.5852], ["O", 0.2223, 0.8505, 0.7342], ["O", 0.3899, 0.8857, 0.9226], ["O", 0.687, 0.361, 0.9671], ["O", 0.7918, 0.7751, 0.6229], ["O", 0.546, 0.5211, 0.7057], ["Ba", 0.1073, 0.1866, 0.8619], ["O", 0.5336, 0.0886, 0.8206], ["O", 0.5271, 0.206, 0.6274], ["Ba", 0.4884, 0.8212, 0.81], ["O", 0.4813, 0.4733, 0.588], ["O", 0.8229, 0.263, 0.7452], ["O", 0.8303, 0.6369, 0.9675], ["O", 0.8294, 0.0698, 0.8789], ["O", 0.3068, 0.5933, 0.8857], ["O", 0.8304, 0.5042, 0.9256], ["Ba", 0.8011, 0.5329, 0.7246], ["O", 0.5168, 0.0387, 0.5869], ["P", 0.5032, 0.032, 0.9349], ["P", 0.6619, 0.1875, 0.7575], ["O", 0.9953, 0.9974, 0.9666], ["O", 0.3392, 0.6694, 0.9657], ["P", 0.9568, 0.2412, 0.7561], ["O", 0.9938, 0.4676, 0.5858], ["O", 0.5205, 0.3103, 0.8077], ["O", 0.5638, 0.5245, 0.7613], ["O", 0.6789, 0.7683, 0.783], ["O", 0.091, 0.5831, 0.7463], ["O", 0.7519, 0.8038, 0.8877], ["Ba", 0.1557, 0.9726, 0.9307], ["O", 0.3769, 0.169, 0.5858], ["O", 0.0689, 0.7785, 0.8899], ["P", 0.1161, 0.4999, 0.7204], ["O", 0.0025, 0.3104, 0.7831], ["P", 0.8252, 0.9094, 0.6074], ["Ba", 0.3147, 0.3081, 0.6252], ["O", 0.7058, 0.2704, 0.7866], ["P", 0.1286, 0.939, 0.7325], ["Ba", 0.9249, 0.1448, 0.9368], ["P", 0.2261, 0.611, 0.8623], ["Ba", 0.1613, 0.6299, 0.9299], ["P", 0.6099, 0.6023, 0.6785], ["O", 0.2711, 0.7862, 0.8625], ["O", 0.1777, 0.0145, 0.6289], ["Ba", 0.9984, 0.5153, 0.8117], ["O", 0.5859, 0.2495, 0.7416], ["O", 0.689, 0.8635, 0.5872], ["Ba", 0.9593, 0.9006, 0.6657], ["O", 0.6887, 0.8751, 0.9674], ["O", 0.0003, 0.4787, 0.7013], ["O", 0.5448, 0.5534, 0.8121], ["O", 0.3246, 0.1657, 0.967], ["O", 0.3411, 0.6684, 0.5881], ["O", 0.1335, 0.33, 0.5862], ["O", 0.787, 0.6073, 0.7911], ["P", 0.4625, 0.3965, 0.8267], ["O", 0.0464, 0.7673, 0.8395], ["O", 0.1694, 0.8555, 0.589], ["P", 0.2056, 0.7432, 0.7577], ["P", 0.5174, 0.1765, 0.5983], ["O", 0.5207, 0.4124, 0.8547], ["Ba", 0.7984, 0.5233, 0.6266], ["P", 0.8221, 0.4982, 0.9557], ["O", 0.9708, 0.8188, 0.7327], ["P", 0.1818, 0.8753, 0.622], ["O", 0.9553, 0.486, 0.9674], ["O", 0.1776, 0.0356, 0.7574], ["O", 0.9598, 0.9721, 0.5872], ["O", 0.4727, 0.1465, 0.9231], ["O", 0.3456, 0.7458, 0.7624], ["O", 0.651, 0.0602, 0.9252], ["Ba", 0.3538, 0.296, 0.7351], ["O", 0.6515, 0.3101, 0.5845], ["O", 0.2723, 0.5709, 0.7134], ["O", 0.5993, 0.0293, 0.7609], ["O", 0.5159, 0.5247, 0.9659], ["Ba", 0.5517, 0.0685, 0.875], ["O", 0.3214, 0.882, 0.6299], ["O", 0.0047, 0.3414, 0.628], ["Ba", 0.5505, 0.7417, 0.93], ["O", 0.9234, 0.0903, 0.752], ["O", 0.0614, 0.522, 0.8654], ["O", 0.3048, 0.3251, 0.8217]]}, "definitions": "The barrier for holes is the channel's valence edge less the insulator's, and that for electrons is the insulator's conduction edge less the channel's. By our own rule, the glass's valence edge passes over one filled level for every 20 anions, which in oxides usually puts it 0.2 to 0.7 eV under the highest, and with nitrogen can put it further. Its conduction edge passes over up to as many empty levels that are spread over fewer than ten atoms.", "run_times": ["r²SCAN and HSE06 on the channel's crystal (8 atoms): 8 s on 16 vCPUs (Intel Xeon).", "melt, quench and vibrations of the glass with PET-MAD, 6 runs (99 atoms): 2,011 to 3,198 s each on 4 vCPUs (AMD EPYC).", "r²SCAN relaxation of the glass in the DFT code, 6 runs (99 atoms): 375 to 637 s each on 16 vCPUs (AMD EPYC, Intel Xeon).", "levels of the glass in the DFT code, once with HSE06 and twice with dielectric-dependent PBE0, 6 runs (99 atoms): 224 to 666 s each on 16 vCPUs (AMD EPYC, Intel Xeon).", "melt and quench of the insulator on the channel with PET-MAD, 10 runs (279 atoms): 1,314 to 1,644 s each on 16 vCPUs (AMD EPYC).", "r²SCAN relaxation of the stack in the DFT code, 10 runs (375 atoms): 294 to 731 s each on 16 vCPUs (Intel Xeon)."]}